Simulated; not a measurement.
{"formula": "RhRuTe4", "space_group": "P2_1/c", "property": "relaxed structure and formation energy", "method": {"name": "r²SCAN", "program": "our DFT code", "known_error": "On compounds other than oxides and halides in our tests, it missed measured formation enthalpies by 0.06 eV per atom and volumes by 1.6% on average. Its competing phases and elements may have used any of our builds. Put on one zero, their energies agreed within 0.13 meV per atom in nine of ten, but about one magnetic run in fifty ended in another state."}, "notes": ["A learned potential took the relaxation's first steps, and DFT finished it. No distortion of lower symmetry was looked for, except any that an order of spins or orbitals brings, so the crystal may be unstable against one.", "The values with spin–orbit coupling rest on a further run, with no atom moved. All the others leave it out. In our tests on six compounds, our DFT code and VASP differed by 0.01 eV per atom on average in the coupling's effect on the formation energy.", "The hull is built from a list of measured and predicted phases of these elements, in the same method. Most of those were relaxed by a learned potential and then loosely by DFT, which in a few left the potential's cell as it was.", "In our tests the cohesive energies of 22 transition metals missed by 0.4 eV per atom on average, and a compound carries its elements' errors in proportion.", "The states at the Fermi level are averaged over about 0.1 eV.", "A label such as Te1 counts that element's sites, in the structure's order.", "The formation energy is relative to fcc Rh, hcp Ru and trigonal Te.", "Our list of phases has no other structure of this formula, so none was compared."], "structure": {"cell": {"a": 6.459, "b": 6.474, "c": 6.472, "beta": 90.07}, "sites": [["Rh", "2a", 0, 0, 0], ["Ru", "2d", 0.5, 0, 0.5], ["Te", "4e", 0.1325, 0.1288, 0.6278], ["Te", "4e", 0.3737, 0.6306, 0.6309]], "relaxed_in": "r²SCAN", "before_relaxation": {"source": "a calculated one from the Alexandria database", "space_group": "P2_1/c", "cell": {"a": 6.487, "b": 6.5, "c": 6.497, "beta": 90.02}, "sites": [["Rh", "2a", 0, 0, 0], ["Ru", "2d", 0.5, 0, 0.5], ["Te", "4e", 0.1331, 0.1292, 0.6281], ["Te", "4e", 0.3737, 0.6312, 0.6315]]}}, "values": {"formation_energy_eV_per_atom": -0.401, "energy_above_hull_meV_per_atom": 33, "cohesive_energy_eV_per_atom": 3.87, "band_gap_eV": 0.0, "states_at_fermi_level_per_eV_per_atom": 0.61, "unenhanced_sommerfeld_coefficient_mJ_per_K2_per_mol_of_atoms": 1.44, "density_g_per_cm3": 8.77, "volume_Å3_per_atom": 22.55, "magnetic_order": "none", "formation_energy_with_spin_orbit_eV_per_atom": -0.389, "band_gap_with_spin_orbit_eV": 0.0, "states_at_fermi_level_with_spin_orbit_per_eV_per_atom": 0.61, "dimensions_of_bonding": 3, "is_polar": false, "nearest_neighbours_Å": {"Ru–Te": 2.65, "Rh–Te": 2.68}, "neighbours": {"Rh": "6 Te (2 at 2.68 and 4 at 2.69 Å) [RhTe₆ octahedron, angles 84 to 96°]", "Ru": "6 Te (2 at 2.65, 2 at 2.66 and 2 at 2.67 Å) [RuTe₆ octahedron, angles 84 to 96°]", "Te1": "1 Ru at 2.65 Å, 2 Rh at 2.68 and 2.69 Å and 1 Te at 2.91 Å", "Te2": "2 Ru at 2.66 and 2.67 Å, 1 Rh at 2.69 Å and 1 Te at 2.90 Å"}, "lowest_mixture_of_other_formulas": [{"formula": "RhTe2", "space_group": "C2/m", "share_of_atoms": 0.5, "formation_energy_eV_per_atom": -0.469, "structure_is_by_analogy": true}, {"formula": "RuTe2", "space_group": "Pnnm", "share_of_atoms": 0.5, "formation_energy_eV_per_atom": -0.398, "structure_is_from": "the Materials Project"}], "energy_above_that_mixture_meV_per_atom": 33}, "notes_on_the_results": {"notes": ["Through its 6 Te, Rh shares corners with 4 Rh (Rh–Te–Rh 117°) and 8 Ru. Through its 6 Te, Ru shares corners with 8 Rh and 4 Ru (Ru–Te–Ru 118°).", "The RhTe₂ in the mixture lies 37 meV per atom below a measured form, which is in space group Pa-3 (COD 4124648).", "The relaxed crystal is itself among the listed phases, one from Alexandria.", "No lower state came from starting with parallel or opposed spins. The first, coarse run had moments, which died in the relaxation."]}, "run_times": {"relaxation_and_ground_state": ["The learned potential PET-MAD, first guess at the structure, which DFT may not use (12 atoms): 16 s on 4 vCPUs (AMD EPYC).", "Our DFT code, r²SCAN single point, 2 runs (12 atoms): 20 s (36 k-points, spin-polarised) and 20 s (128 k-points, light settings) on 4 vCPUs (AMD EPYC).", "Our DFT code, r²SCAN single point, 9 runs: from 11 s (12 atoms, 128 k-points, spin-polarised, light settings) to 40 s (24 atoms, 64 k-points, spin-polarised, light settings) on 16 vCPUs (AMD EPYC), summing to 3.7 min.", "Our DFT code, r²SCAN relaxation, 2 runs (12 atoms, 128 k-points, spin-polarised, 7 steps): 68 to 74 s each on 16 vCPUs (AMD EPYC).", "Our DFT code, r²SCAN single point with band energies (12 atoms, 180 k-points, bands at 232 k-points): 20 s on 16 vCPUs (AMD EPYC).", "Our DFT code, r²SCAN single point with density of states (12 atoms, 90 k-points, 720-point k-mesh for the density of states): 14 s on 16 vCPUs (AMD EPYC).", "Our DFT code, r²SCAN+SOC single point with density of states (12 atoms, 90 k-points, 720-point k-mesh for the density of states): 79 s on 16 vCPUs (AMD EPYC).", "Together these used 2.2 vCPU-hours."]}}